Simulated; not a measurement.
{"formula": "MgZnTe2", "space_group": "I-42d", "property": "point defect", "of": {"defect": "Zn on Te's site"}, "method": {"name": "HSE06 supercell at one k-point, with the atoms held where r²SCAN+rVV10 left them after a search in PBEsol, and corrected for its size", "program": "VASP 6.6.1, with our DFT code for the band gap and the permittivities, and pydefect 0.10.1 for the correction", "known_error": "This sort of defect wasn't checked systematically, but donors' levels deeper than 0.1 eV were 0.3 eV from measured ones on average, and anion vacancies' 0.5 eV."}, "notes": ["Charges from +2 to −4 were calculated, in a supercell of 48 atoms whose images lie 11.7 Å apart. There, at one mean-value k-point, away from Γ, VASP relaxed 23 defect structures with PBEsol, and then, with r²SCAN+rVV10, the best at each charge that the defect held. A relaxation stops, often at its first step in the second functional, once it is predicted to gain under 4 meV more in the first or 8 meV in the second, and that gain is counted. One that runs out of steps may have up to 50 meV left. The size correction (after Kumagai and Oba) uses a static permittivity of 8.6 to 8.7 by axis.", "Only the nearest neighbours are listed, so longer bonds may be left out.", "The remaining notes are on the crystal's structure and ground state.", "The gap in r²SCAN+rVV10 is typically 20 to 30% too narrow, by our tests.", "With spin–orbit coupling a gap in r²SCAN+rVV10 is usually too narrow, so it needn't be nearer the real one than the gap without."], "caution": "Some of these results are doubtful; see the notes after them.", "values": {"host_band_gap_eV": 2.79, "stable_charges": [2, 1, 0, -1, -2], "transition_levels": [{"charges": "+2/+1", "above_valence_band_eV": 1.16, "below_conduction_band_eV": 1.63}, {"charges": "+1/0", "above_valence_band_eV": 1.27, "below_conduction_band_eV": 1.52}, {"charges": "0/-1", "above_valence_band_eV": 2.11, "below_conduction_band_eV": 0.68}, {"charges": "-1/-2", "above_valence_band_eV": 2.55, "below_conduction_band_eV": 0.23}]}, "structure": {"cell": {"a": 6.289, "c": 12.42}, "sites": [["Mg", "4a", 0, 0, 0], ["Zn", "4b", 0, 0, 0.5], ["Te", "8d", 0.2686, 0.25, 0.125]], "relaxed_in": "r²SCAN+rVV10", "starting_structure": "a calculated one from the Alexandria database"}, "ground_state": {"method": "r²SCAN+rVV10", "program": "our DFT code", "energy_above_hull_meV_per_atom": 16, "magnetic_order": "none"}, "notes_on_the_results": {"notes": ["VASP then ran HSE06 on six of the defect's structures and on the perfect cell, with the atoms held. Those are the states that were stable in r²SCAN or might become so, and the hybrid hasn't tested any other charge. The valence-band top is the perfect cell's highest level, moved by r²SCAN's step from its k-point to the true top, and the gap of 2.8 eV is HSE06's by our DFT code. These values leave out spin–orbit coupling, which narrows the ground state's gap by 0.26 eV.", "As the Fermi level rises through the gap, the defect's charge goes from +2 to +1, then 0, then −1, then −2. (+2/+1) lies 1.16 eV above the valence-band top and 1.63 eV below the conduction-band bottom. (+1/0) lies 1.27 eV above the valence-band top and 1.52 eV below the conduction-band bottom. (0/−1) lies 2.11 eV above the valence-band top and 0.68 eV below the conduction-band bottom. (−1/−2) lies 2.55 eV above the valence-band top and 0.23 eV below the conduction-band bottom.", "Counting from the valence-band top, the study from r²SCAN+rVV10's energies, in the same gap, has (+2/+1) at 0.97 eV; (+1/0) at 1.14 eV; (0/−1) at 2.00 eV; (−1/−2) at 2.51 eV.", "At a charge of −2, it has 2 Zn at 2.43 Å and 2 Mg at 2.52 to 2.65 Å, where Te had 2 Zn at 2.65 Å and 2 Mg at 2.78 Å, and lies 0.6 Å off the site, and 2 Zn atoms have moved 0.9 Å off their sites. At a charge of −1, with one unpaired electron and 61% of the atoms' spin on two Zn and one Mg, it has 2 Zn at 2.38 to 2.43 Å and 2 Mg at 2.68 to 2.77 Å, where Te had 2 Zn at 2.65 Å and 2 Mg at 2.78 Å, and lies 0.4 Å off the site, and one Zn atom has moved 0.9 Å off its site. At a charge of 0, it has 2 Zn at 2.41 Å and 2 Mg at 2.88 to 2.93 Å, where Te had 2 Zn at 2.65 Å and 2 Mg at 2.78 Å, and lies 0.5 Å off the site, and 2 Zn atoms have moved 0.6 to 0.8 Å off their sites. At a charge of +1, with one unpaired electron and 63% of the atoms' spin on three Zn, it has 2 Zn at 2.49 Å, where Te had 2 Zn at 2.65 Å and 2 Mg at 2.78 Å (of which 2 Mg are now 3.29 to 3.45 Å away), and lies 0.6 Å off the site. At a charge of +2, it has 1 Zn at 2.75 Å, 2 Mg at 2.88 to 2.97 Å and 3 Te at 3.03 to 3.35 Å, where Te had 2 Zn at 2.65 Å and 2 Mg at 2.78 Å (of which 1 Zn is now 5.08 Å away), and lies 1.8 Å off the site.", "That near the conduction-band bottom, and at so high a charge, (−1/−2) may not lie in the gap at all, given the error of the correction for the cell's size.", "The charge +1 is stable by only 0.06 eV, which is within this method's error, so it may not be stable at all. HSE06 often makes so wide a gap too narrow, by a few tenths of an eV or, in the widest, by over 2 eV, so levels may lie further from one edge or both than is given, and one just inside the true gap may be missed."]}, "run_times": {"this_property": ["Our DFT code, r²SCAN single point, 2 runs (8 atoms): 8 s (36 k-points) and 10 s (147 k-points) on 4 vCPUs (AMD EPYC).", "Our DFT code, r²SCAN single point with band energies, 3 runs (8 atoms): from 8 s (36 k-points, bands at 3 k-points) to 14 s (36 k-points, bands at 39 k-points) on 4 vCPUs (AMD EPYC), summing to 34 s.", "Our DFT code, HSE06 single point with band energies (8 atoms, 75 k-points, bands at 3 k-points): 77 s on 16 vCPUs (AMD EPYC).", "Our DFT code, r²SCAN DFPT Γ-point phonons, permittivity and Born charges with their ground state (8 atoms, 75 k-points, further k-points of its own for the field's response): 46 s on 16 vCPUs (AMD EPYC).", "pydefect, finite-size charge corrections, 38 runs: 2 to 5 s each on 4 vCPUs, summing to 97 s.", "Its runs, timed or not, include those on the perfect crystal, and the semilocal search for the defect's structures."]}}